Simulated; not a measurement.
{"formula": "LaRuZn2", "space_group": "P2_1/m", "property": "Bader charges", "method": {"name": "r²SCAN, with Bader's analysis of the density", "program": "our DFT code", "known_error": "In our tests on over 100 crystals, our DFT code's and VASP's mean charges of an element differed by 0.01 e in the median, and by about 0.3 e at most, in perchlorates, where our DFT code's match a calculation with all the electrons."}, "notes": ["A Bader charge is not an oxidation state: in a salt it's usually smaller, and in an alloy it also counts how the atoms share the space.", "Our own script averages the atoms' charges, and gives any maximum of the density on a bond between two like atoms of a non-metal or metalloid to those atoms.", "Electrons between the atoms, as in an electride, count as an atom's unless the density has a maximum there."], "caution": "The crystal's structure or ground state is in some doubt; see the notes after the results.", "structure": {"cell": {"a": 4.524, "b": 6.855, "c": 5.222, "beta": 108.56}, "sites": [["La", "2e", 0.0342, 0.25, 0.1312], ["Ru", "2e", 0.8674, 0.25, 0.6012], ["Zn", "4f", 0.3985, 0.0583, 0.6976]], "relaxed_in": "r²SCAN", "starting_structure": "a calculated one from the Open Quantum Materials Database"}, "values": {"mean_charges_e": {"La": 1.27, "Ru": -0.95, "Zn": -0.16}, "mean_basin_volumes_Å3": {"La": 21.6, "Ru": 21.2, "Zn": 16.9}}, "ground_state": {"method": "r²SCAN", "program": "our DFT code", "energy_above_hull_meV_per_atom": 46, "magnetic_order": "none"}, "notes_on_the_results": {"notes": ["The remaining notes are on the crystal's structure and ground state.", "The crystal lies 46 meV per atom above another structure of this formula, one built by analogy with a form of Ca₂LaRu, in space group Pnma."]}, "run_times": {"this_property": ["Our DFT code, r²SCAN single point with Bader charges (8 atoms, 560 k-points): 29 s on 16 vCPUs (Intel Xeon)."]}}